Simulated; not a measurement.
{"material": "amorphous Sc₂Ti₂O₇ on AlGaAs₂", "family": "amorphous insulators on silicon, germanium and other cubic channels", "design": {"channel": "AlGaAs2", "host": "Ti", "guest": "Sc", "share": 0.5, "nitrogen": 0}, "what": "one periodic stack of amorphous Sc₂Ti₂O₇ and AlGaAs₂(001), with two interfaces", "formula": "Al24Ga24Sc24Ti24As40O96", "method": "A stack is periodic, with two abrupt interfaces on AlGaAs₂(001), and has no native oxide, interlayer, hydrogen or fixed charge. Both of the channel's faces end in Al and Ga. The insulator has just enough extra anions to take the electrons of the faces' cut bonds. The channel is an unstrained, ordered cell of eight atoms, and not a random alloy. The insulator was melted and quenched between the faces by the learned potential PET-MAD, with every mass set to 25 u, under restraints that keep the channel whole, its back bonds free of anions, the anions apart and the film unpolarised. Then r²SCAN relaxed it for up to about eight steps at one k-point, with the channel's inner planes held, and lined up the two sides by the potentials at their atoms. The insulator's edges are medians over 6 cells of the glass alone, which PET-MAD quenched and r²SCAN relaxed. They are from PBE0 with 1/ε∞ of exact exchange, in one snapshot of PET-MAD's zero-point and 300 K vibrations. The channel's edges are HSE06's at r²SCAN's lattice, with the valence edge raised as spin–orbit coupling raises r²SCAN's. The code is our DFT code, but for the channel's lattice and spin–orbit shift and the glass's ε∞, which are VASP's.", "check_against_measurements": {"summary": "This method failed its check, against internal photoemission from one group on 12 channels and photoemission from seven groups on silicon. Between channels, a change in the insulator's conduction edge over the channel's valence edge was 0.68 eV off (root mean square), where 0.5 was allowed and predicting no change gives 0.70. A change of insulator was 0.69 eV off for electrons, against 0.64, and 0.87 for holes, against 0.92. Without silica, both were about twice as far off as predicting no change. Against internal photoemission, the conduction edges of insulators other than silica lay 0.5 eV too low on silicon, on average, and 0.5 eV too high on germanium. Barriers for holes were 0.7 eV too high on average, and Al₂O₃'s and HfO₂'s on silicon 0.9 to 2.3 eV too high. Nine of the alloy channels weren't compared, SiGe among them. The channel's gap, which the barrier for electrons subtracts, is unchecked, as are the density, the permittivity and the bonds.", "properties": {}}, "caveats": ["The potential feels no long-range field, and it sets where the ions near the interface end up, and so the interface's dipole. Melting eight pairs again in r²SCAN moved their mean barriers by up to 0.7 eV, and the standard errors leave that out.", "A stack has a gap if r²SCAN gives it over 0.3 eV at its one k-point. The others are averaged in, and the mean is unsound if they are the majority.", "By our own rule, a cell is partly crystallised if its cations' strongest Bragg peak is over half a perfect crystal's. Glassy ones have 0.15 to 0.4 of it, and some lie between.", "The hybrid's gaps of these glasses can miss those of real films by about 2 eV either way. Silica's is 9.9 eV against a measured 8.9 (Afanas'ev and Stesmans, 2000)."], "this_stack": {"electron_barrier_ev": -0.163, "hole_barrier_ev": 3.515, "r2scan_gap_at_one_k_point_ev": 0.833}, "mean_of_all_stacks": {"electron_barrier_ev": 0.323, "hole_barrier_ev": 3.029, "percent_with_a_gap": 100.0}, "partly_crystallised": false, "strongest_bragg_peak_of_the_cations": 0.273, "mean_atom_of_the_channel_faces": {"bonds_to_insulator_anions": 2.0, "bonds_to_insulator_cations": 0.25, "bonds_along_the_face": 0.0, "share_with_under_four_bonds": 0.125}, "largest_force_left_ev_angstrom": 0.12, "quench_ps": 14.4, "structure_from_learned_potential": {"lattice_angstrom": [[11.347, 0.0, 0.0], [0.0, 11.347, 0.0], [0.0, 0.0, 32.044]], "sites_fractional": [["Al", 0.974, 0.9777, 0.4452], ["Ga", 0.2601, 0.2549, 0.4397], ["Al", 0.9791, 0.4635, 0.4418], ["Ga", 0.2563, 0.7571, 0.4416], ["Al", 0.4646, 0.9554, 0.4527], ["Ga", 0.7629, 0.2654, 0.4424], ["Al", 0.4758, 0.4507, 0.4489], ["Ga", 0.7648, 0.7793, 0.4377], ["As", 0.1227, 0.3707, 0.3964], ["As", 0.3767, 0.1082, 0.4021], ["As", 0.1203, 0.8758, 0.4], ["As", 0.3808, 0.616, 0.4035], ["As", 0.6234, 0.3734, 0.3983], ["As", 0.8743, 0.1219, 0.4001], ["As", 0.6132, 0.8793, 0.3992], ["As", 0.878, 0.6221, 0.4006], ["Al", 0.9976, 0.2468, 0.3542], ["Ga", 0.2487, 1.0, 0.3551], ["Al", 0.0, 0.7464, 0.3549], ["Ga", 0.2509, 0.5017, 0.3559], ["Al", 0.4977, 0.242, 0.3563], ["Ga", 0.7447, 0.0008, 0.3553], ["Al", 0.4975, 0.7453, 0.3559], ["Ga", 0.7488, 0.502, 0.3551], ["As", 0.1246, 0.125, 0.3099], ["As", 0.3754, 0.375, 0.3099], ["As", 0.1246, 0.625, 0.3099], ["As", 0.3754, 0.875, 0.3099], ["As", 0.6246, 0.125, 0.3099], ["As", 0.8754, 0.375, 0.3099], ["As", 0.6246, 0.625, 0.3099], ["As", 0.8754, 0.875, 0.3099], ["Al", 0.0, 0.0, 0.2656], ["Ga", 0.25, 0.25, 0.2656], ["Al", 0.0, 0.5, 0.2656], ["Ga", 0.25, 0.75, 0.2656], ["Al", 0.5, 0.0, 0.2656], ["Ga", 0.75, 0.25, 0.2656], ["Al", 0.5, 0.5, 0.2656], ["Ga", 0.75, 0.75, 0.2656], ["As", 0.1246, 0.375, 0.2213], ["As", 0.3754, 0.125, 0.2213], ["As", 0.1246, 0.875, 0.2213], ["As", 0.3754, 0.625, 0.2213], ["As", 0.6246, 0.375, 0.2213], ["As", 0.8754, 0.125, 0.2213], ["As", 0.6246, 0.875, 0.2213], ["As", 0.8754, 0.625, 0.2213], ["Al", 0.0, 0.25, 0.1771], ["Ga", 0.25, 0.0, 0.1771], ["Al", 0.0, 0.75, 0.1771], ["Ga", 0.25, 0.5, 0.1771], ["Al", 0.5, 0.25, 0.1771], ["Ga", 0.75, 0.0, 0.1771], ["Al", 0.5, 0.75, 0.1771], ["Ga", 0.75, 0.5, 0.1771], ["As", 0.1246, 0.125, 0.1328], ["As", 0.3754, 0.375, 0.1328], ["As", 0.1246, 0.625, 0.1328], ["As", 0.3754, 0.875, 0.1328], ["As", 0.6246, 0.125, 0.1328], ["As", 0.8754, 0.375, 0.1328], ["As", 0.6246, 0.625, 0.1328], ["As", 0.8754, 0.875, 0.1328], ["Al", 0.0033, 0.0027, 0.087], ["Ga", 0.2531, 0.2416, 0.0876], ["Al", 0.9973, 0.5031, 0.0853], ["Ga", 0.2458, 0.7488, 0.0879], ["Al", 0.5003, 0.0029, 0.0888], ["Ga", 0.7486, 0.2531, 0.088], ["Al", 0.4962, 0.5068, 0.0899], ["Ga", 0.7597, 0.7435, 0.0875], ["As", 0.1198, 0.3614, 0.0451], ["As", 0.3862, 0.1245, 0.0405], ["As", 0.1226, 0.8738, 0.0408], ["As", 0.3815, 0.639, 0.0447], ["As", 0.6224, 0.3858, 0.0467], ["As", 0.883, 0.1363, 0.0414], ["As", 0.6302, 0.8767, 0.0492], ["As", 0.884, 0.6365, 0.0356], ["Al", 0.961, 0.2949, 0.991], ["Ga", 0.28, 0.9702, 0.0006], ["Al", 0.9904, 0.8073, 0.9821], ["Ga", 0.2816, 0.47, 0.0168], ["Al", 0.4826, 0.2891, 0.9991], ["Ga", 0.7693, 0.9838, 0.0057], ["Al", 0.5205, 0.7677, 0.9964], ["Ga", 0.711, 0.5395, 0.0021], ["O", 0.5808, 0.2495, 0.9606], ["O", 0.4857, 0.1602, 0.7528], ["Sc", 0.5505, 0.9932, 0.7554], ["O", 0.146, 0.1909, 0.6765], ["O", 0.8082, 0.2988, 0.5566], ["O", 0.5049, 0.5336, 0.6413], ["Sc", 0.9132, 0.918, 0.5341], ["O", 0.7221, 0.0497, 0.9537], ["O", 0.7457, 0.1841, 0.7151], ["Sc", 0.083, 0.042, 0.7996], ["O", 0.9999, 0.4407, 0.8171], ["O", 0.9395, 0.0816, 0.5687], ["Ti", 0.5433, 0.1177, 0.6329], ["O", 0.5596, 0.028, 0.6775], ["O", 0.2023, 0.0301, 0.9538], ["O", 0.7107, 0.7397, 0.8869], ["O", 0.1944, 0.094, 0.5678], ["Ti", 0.1388, 0.7674, 0.6128], ["O", 0.1368, 0.0114, 0.8603], ["O", 0.68, 0.2399, 0.4926], ["O", 0.9623, 0.2972, 0.7237], ["Ti", 0.3685, 0.7942, 0.7761], ["O", 0.4263, 0.5318, 0.7187], ["O", 0.1359, 0.3118, 0.7717], ["O", 0.1129, 0.5028, 0.7253], ["Sc", 0.296, 0.5457, 0.6081], ["O", 0.8635, 0.8867, 0.4647], ["Sc", 0.321, 0.0065, 0.8354], ["O", 0.4601, 0.6835, 0.8084], ["Ti", 0.6527, 0.8809, 0.5898], ["O", 0.9272, 0.1262, 0.8028], ["O", 0.8597, 0.2661, 0.9477], ["O", 0.319, 0.9082, 0.892], ["O", 0.9958, 0.432, 0.9705], ["O", 0.2971, 0.3154, 0.7146], ["Ti", 0.6784, 0.4841, 0.8044], ["Ti", 0.71, 0.1996, 0.9363], ["O", 0.5052, 0.2745, 0.6512], ["Sc", 0.7615, 0.0351, 0.6812], ["Ti", 0.0797, 0.04, 0.6828], ["O", 0.959, 0.8993, 0.8014], ["O", 0.5936, 0.8499, 0.9541], ["Ti", 0.9401, 0.5864, 0.8301], ["O", 0.0212, 0.0175, 0.4958], ["O", 0.8534, 0.8718, 0.972], ["O", 0.0322, 0.6631, 0.641], ["O", 0.565, 0.2609, 0.5659], ["O", 0.2895, 0.6402, 0.7644], ["Sc", 0.6276, 0.607, 0.9137], ["Ti", 0.6545, 0.3785, 0.5273], ["Ti", 0.9317, 0.4018, 0.5265], ["O", 0.044, 0.8217, 0.5728], ["O", 0.4616, 0.9126, 0.8058], ["O", 0.6717, 0.1985, 0.8813], ["O", 0.5281, 0.785, 0.6204], ["O", 0.0234, 0.5125, 0.4912], ["O", 0.9084, 0.7272, 0.7306], ["Ti", 0.4574, 0.8553, 0.9203], ["Sc", 0.827, 0.3275, 0.6861], ["O", 0.3734, 0.3834, 0.984], ["O", 0.6113, 0.5893, 0.761], ["O", 0.3723, 0.843, 0.4742], ["Ti", 0.0935, 0.1442, 0.5259], ["O", 0.9316, 0.0505, 0.6676], ["O", 0.9296, 0.5742, 0.8845], ["Ti", 0.1649, 0.9383, 0.9112], ["Sc", 0.9366, 0.2938, 0.7858], ["O", 0.449, 0.1325, 0.845], ["O", 0.2319, 0.8698, 0.7922], ["O", 0.6684, 0.0808, 0.7985], ["O", 0.1828, 0.1871, 0.4846], ["Ti", 0.8583, 0.1951, 0.5958], ["O", 0.6339, 0.5182, 0.8555], ["O", 0.5493, 0.015, 0.5867], ["O", 0.6938, 0.9055, 0.7236], ["O", 0.6761, 0.7163, 0.5695], ["O", 0.5274, 0.027, 0.4937], ["O", 0.2774, 0.6779, 0.6467], ["Ti", 0.548, 0.6344, 0.5965], ["Ti", 0.4338, 0.5384, 0.7786], ["Ti", 0.8194, 0.979, 0.813], ["Ti", 0.9949, 0.6323, 0.6974], ["O", 0.8918, 0.3506, 0.4645], ["O", 0.74, 0.9544, 0.5472], ["Sc", 0.5772, 0.8356, 0.6791], ["O", 0.0682, 0.6579, 0.805], ["O", 0.972, 0.5115, 0.5684], ["O", 0.4799, 0.7166, 0.8963], ["Ti", 0.5166, 0.3718, 0.6048], ["O", 0.1288, 0.7234, 0.7122], ["O", 0.5556, 0.4586, 0.4956], ["O", 0.6187, 0.4808, 0.5775], ["O", 0.8045, 0.6014, 0.7986], ["O", 0.3598, 0.376, 0.5992], ["Sc", 0.6344, 0.2585, 0.7557], ["O", 0.1573, 0.9354, 0.6424], ["O", 0.4201, 0.6299, 0.564], ["O", 0.2487, 0.1187, 0.7946], ["O", 0.3854, 0.8497, 0.9759], ["O", 0.5364, 0.3958, 0.7841], ["Ti", 0.5829, 0.5385, 0.7007], ["O", 0.7218, 0.1498, 0.6271], ["Sc", 0.158, 0.5022, 0.7885], ["O", 0.5903, 0.6343, 0.979], ["O", 0.3581, 0.3654, 0.4585], ["O", 0.2892, 0.8622, 0.579], ["Sc", 0.8925, 0.4458, 0.9246], ["O", 0.7238, 0.8963, 0.6378], ["Ti", 0.2645, 0.003, 0.6041], ["O", 0.7791, 0.4904, 0.5166], ["Sc", 0.6239, 0.1015, 0.5315], ["O", 0.7947, 0.9839, 0.8661], ["Sc", 0.011, 0.4659, 0.6266], ["O", 0.7404, 0.4962, 0.9457], ["O", 0.6569, 0.6797, 0.6916], ["Sc", 0.0516, 0.6487, 0.5304], ["O", 0.7111, 0.8422, 0.8015], ["O", 0.0722, 0.8244, 0.936], ["Sc", 0.3072, 0.274, 0.6533], ["Sc", 0.3198, 0.7551, 0.531], ["O", 0.8918, 0.729, 0.5239], ["O", 0.9115, 0.4992, 0.6787], ["Sc", 0.5848, 0.7845, 0.8421], ["O", 0.1875, 0.6438, 0.5732], ["Sc", 0.2578, 0.6014, 0.7018], ["O", 0.3652, 0.107, 0.6315], ["O", 0.6696, 0.4067, 0.7044], ["O", 0.0365, 0.2906, 0.5414], ["O", 0.1831, 0.4373, 0.6479], ["Ti", 0.5948, 0.0852, 0.8523], ["Ti", 0.1262, 0.3308, 0.7162], ["Sc", 0.3423, 0.2562, 0.7749], ["O", 0.6797, 0.7051, 0.4799], ["O", 0.3204, 0.4355, 0.8002], ["Sc", 0.0713, 0.803, 0.7647], ["O", 0.9243, 0.3059, 0.6321], ["O", 0.5663, 0.9383, 0.8811], ["O", 0.0831, 0.9837, 0.7353], ["O", 0.7661, 0.3481, 0.7915], ["Ti", 0.7544, 0.6509, 0.523], ["Sc", 0.7398, 0.732, 0.7519], ["O", 0.1879, 0.7124, 0.4934], ["O", 0.4493, 0.8428, 0.7285], ["Sc", 0.7384, 0.8885, 0.9191]]}, "structure_after_r2scan": {"lattice_angstrom": [[11.347, 0.0, 0.0], [0.0, 11.347, 0.0], [0.0, 0.0, 32.044]], "sites_fractional": [["Al", 0.9724, 0.9751, 0.4439], ["Ga", 0.259, 0.2541, 0.4395], ["Al", 0.976, 0.462, 0.4393], ["Ga", 0.2522, 0.7562, 0.44], ["Al", 0.4607, 0.954, 0.4516], ["Ga", 0.7598, 0.2633, 0.4406], ["Al", 0.4711, 0.4515, 0.4465], ["Ga", 0.7634, 0.776, 0.437], ["As", 0.1223, 0.3681, 0.3962], ["As", 0.3751, 0.108, 0.402], ["As", 0.1191, 0.8761, 0.3991], ["As", 0.3771, 0.6159, 0.4027], ["As", 0.6215, 0.3734, 0.3976], ["As", 0.8719, 0.1199, 0.3998], ["As", 0.6123, 0.8788, 0.3996], ["As", 0.8752, 0.6214, 0.3998], ["Al", 0.9963, 0.2453, 0.3537], ["Ga", 0.2486, 0.0001, 0.3542], ["Al", 0.999, 0.7456, 0.3543], ["Ga", 0.2492, 0.4997, 0.355], ["Al", 0.4969, 0.2409, 0.3557], ["Ga", 0.7431, 0.9989, 0.3546], ["Al", 0.4971, 0.7447, 0.3555], ["Ga", 0.7471, 0.5005, 0.354], ["As", 0.1246, 0.125, 0.3099], ["As", 0.3754, 0.375, 0.3099], ["As", 0.1246, 0.625, 0.3099], ["As", 0.3754, 0.875, 0.3099], ["As", 0.6246, 0.125, 0.3099], ["As", 0.8754, 0.375, 0.3099], ["As", 0.6246, 0.625, 0.3099], ["As", 0.8754, 0.875, 0.3099], ["Al", 0.0, 0.0, 0.2656], ["Ga", 0.25, 0.25, 0.2656], ["Al", 0.0, 0.5, 0.2656], ["Ga", 0.25, 0.75, 0.2656], ["Al", 0.5, 0.0, 0.2656], ["Ga", 0.75, 0.25, 0.2656], ["Al", 0.5, 0.5, 0.2656], ["Ga", 0.75, 0.75, 0.2656], ["As", 0.1246, 0.375, 0.2213], ["As", 0.3754, 0.125, 0.2213], ["As", 0.1246, 0.875, 0.2213], ["As", 0.3754, 0.625, 0.2213], ["As", 0.6246, 0.375, 0.2213], ["As", 0.8754, 0.125, 0.2213], ["As", 0.6246, 0.875, 0.2213], ["As", 0.8754, 0.625, 0.2213], ["Al", 0.0, 0.25, 0.1771], ["Ga", 0.25, 0.0, 0.1771], ["Al", 0.0, 0.75, 0.1771], ["Ga", 0.25, 0.5, 0.1771], ["Al", 0.5, 0.25, 0.1771], ["Ga", 0.75, 0.0, 0.1771], ["Al", 0.5, 0.75, 0.1771], ["Ga", 0.75, 0.5, 0.1771], ["As", 0.1246, 0.125, 0.1328], ["As", 0.3754, 0.375, 0.1328], ["As", 0.1246, 0.625, 0.1328], ["As", 0.3754, 0.875, 0.1328], ["As", 0.6246, 0.125, 0.1328], ["As", 0.8754, 0.375, 0.1328], ["As", 0.6246, 0.625, 0.1328], ["As", 0.8754, 0.875, 0.1328], ["Al", 0.0037, 0.0033, 0.0869], ["Ga", 0.2532, 0.242, 0.0879], ["Al", 0.9969, 0.5042, 0.0854], ["Ga", 0.247, 0.7487, 0.0883], ["Al", 0.5006, 0.0031, 0.0888], ["Ga", 0.7489, 0.2529, 0.0883], ["Al", 0.497, 0.506, 0.0894], ["Ga", 0.7596, 0.7444, 0.0877], ["As", 0.12, 0.3626, 0.0452], ["As", 0.3873, 0.1265, 0.0403], ["As", 0.1257, 0.875, 0.0409], ["As", 0.3817, 0.6401, 0.0441], ["As", 0.624, 0.3849, 0.046], ["As", 0.8849, 0.1389, 0.0415], ["As", 0.6313, 0.8774, 0.0489], ["As", 0.8854, 0.6395, 0.0352], ["Al", 0.9643, 0.2984, 0.9924], ["Ga", 0.283, 0.972, 0.0009], ["Al", 0.995, 0.8098, 0.9828], ["Ga", 0.2807, 0.4719, 0.0161], ["Al", 0.483, 0.2901, 0.9988], ["Ga", 0.7715, 0.9859, 0.0064], ["Al", 0.5222, 0.7681, 0.9965], ["Ga", 0.7116, 0.5413, 0.0026], ["O", 0.5813, 0.2511, 0.9598], ["O", 0.4946, 0.1638, 0.7526], ["Sc", 0.5588, 0.9958, 0.7553], ["O", 0.1504, 0.1865, 0.6761], ["O", 0.8048, 0.2971, 0.5549], ["O", 0.5315, 0.5307, 0.643], ["Sc", 0.9069, 0.9152, 0.5316], ["O", 0.7243, 0.052, 0.9538], ["O", 0.7518, 0.1833, 0.7143], ["Sc", 0.0936, 0.041, 0.7996], ["O", 0.0119, 0.4392, 0.8141], ["O", 0.9343, 0.0776, 0.5672], ["Ti", 0.5448, 0.1153, 0.6329], ["O", 0.5621, 0.0268, 0.6778], ["O", 0.2096, 0.0336, 0.953], ["O", 0.7186, 0.7419, 0.8873], ["O", 0.1908, 0.095, 0.5693], ["Ti", 0.1353, 0.7698, 0.6092], ["O", 0.1465, 0.0159, 0.8601], ["O", 0.6764, 0.2371, 0.491], ["O", 0.9691, 0.2986, 0.723], ["Ti", 0.3768, 0.7975, 0.7768], ["O", 0.4389, 0.5377, 0.7185], ["O", 0.1479, 0.311, 0.7685], ["O", 0.1268, 0.5033, 0.7218], ["Sc", 0.2818, 0.5383, 0.6031], ["O", 0.8634, 0.8826, 0.4645], ["Sc", 0.33, 0.0107, 0.8361], ["O", 0.4688, 0.6864, 0.8086], ["Ti", 0.6499, 0.8802, 0.5891], ["O", 0.9379, 0.1257, 0.8024], ["O", 0.861, 0.2712, 0.9493], ["O", 0.3268, 0.9108, 0.8914], ["O", 0.9994, 0.4357, 0.9713], ["O", 0.3041, 0.3177, 0.7103], ["Ti", 0.6879, 0.4865, 0.8046], ["Ti", 0.7132, 0.2022, 0.9371], ["O", 0.5097, 0.2715, 0.6503], ["Sc", 0.7663, 0.0337, 0.6804], ["Ti", 0.086, 0.0358, 0.6822], ["O", 0.9682, 0.8986, 0.7999], ["O", 0.5998, 0.8483, 0.9537], ["Ti", 0.9524, 0.584, 0.8289], ["O", 0.0192, 0.0154, 0.4948], ["O", 0.8585, 0.8759, 0.9721], ["O", 0.0353, 0.6616, 0.639], ["O", 0.5647, 0.2605, 0.5644], ["O", 0.2993, 0.6447, 0.7642], ["Sc", 0.6318, 0.6109, 0.9145], ["Ti", 0.6495, 0.3765, 0.5243], ["Ti", 0.9281, 0.3973, 0.5234], ["O", 0.0372, 0.8242, 0.5719], ["O", 0.4696, 0.916, 0.8056], ["O", 0.6822, 0.1991, 0.8813], ["O", 0.5262, 0.7849, 0.6216], ["O", 0.0198, 0.5097, 0.489], ["O", 0.9192, 0.7241, 0.7295], ["Ti", 0.4645, 0.8582, 0.9202], ["Sc", 0.8341, 0.3266, 0.6856], ["O", 0.3729, 0.3838, 0.984], ["O", 0.6223, 0.5927, 0.7617], ["O", 0.3688, 0.8406, 0.4732], ["Ti", 0.0929, 0.1399, 0.5248], ["O", 0.9368, 0.0442, 0.6686], ["O", 0.9401, 0.5683, 0.8828], ["Ti", 0.1722, 0.9404, 0.9114], ["Sc", 0.9431, 0.2931, 0.7851], ["O", 0.4579, 0.1347, 0.8455], ["O", 0.2389, 0.8719, 0.7921], ["O", 0.6771, 0.0782, 0.7987], ["O", 0.1868, 0.1822, 0.4852], ["Ti", 0.8567, 0.1936, 0.5934], ["O", 0.6413, 0.5247, 0.855], ["O", 0.5473, 0.0134, 0.5863], ["O", 0.7008, 0.9075, 0.7232], ["O", 0.666, 0.7167, 0.568], ["O", 0.519, 0.0249, 0.4938], ["O", 0.2841, 0.6628, 0.6439], ["Ti", 0.5434, 0.6354, 0.5966], ["Ti", 0.4456, 0.5427, 0.7781], ["Ti", 0.8289, 0.9789, 0.8128], ["Ti", 0.0053, 0.6307, 0.6956], ["O", 0.8896, 0.3489, 0.463], ["O", 0.7343, 0.9516, 0.5459], ["Sc", 0.5828, 0.8348, 0.6793], ["O", 0.0797, 0.6561, 0.8033], ["O", 0.9706, 0.5073, 0.5657], ["O", 0.4865, 0.7201, 0.8952], ["Ti", 0.5246, 0.3713, 0.604], ["O", 0.1384, 0.7246, 0.7102], ["O", 0.5516, 0.4579, 0.4934], ["O", 0.6144, 0.4833, 0.5742], ["O", 0.8163, 0.6001, 0.7979], ["O", 0.3685, 0.3795, 0.5989], ["Sc", 0.6425, 0.2637, 0.7545], ["O", 0.1607, 0.9318, 0.6412], ["O", 0.4138, 0.6289, 0.5645], ["O", 0.2579, 0.1203, 0.7938], ["O", 0.3907, 0.8525, 0.9751], ["O", 0.5469, 0.4008, 0.7836], ["Ti", 0.5951, 0.54, 0.6999], ["O", 0.7232, 0.1462, 0.6257], ["Sc", 0.1679, 0.5014, 0.786], ["O", 0.5897, 0.6342, 0.9789], ["O", 0.3542, 0.3668, 0.4586], ["O", 0.285, 0.8592, 0.5769], ["Sc", 0.897, 0.4473, 0.9257], ["O", 0.7253, 0.8949, 0.6366], ["Ti", 0.2663, 0.0005, 0.6027], ["O", 0.7756, 0.4865, 0.5147], ["Sc", 0.6191, 0.0992, 0.53], ["O", 0.8085, 0.9822, 0.8659], ["Sc", 0.0069, 0.462, 0.6239], ["O", 0.7458, 0.5029, 0.9457], ["O", 0.6689, 0.6824, 0.6927], ["Sc", 0.045, 0.6452, 0.5274], ["O", 0.7212, 0.8417, 0.8013], ["O", 0.0788, 0.8282, 0.9366], ["Sc", 0.3089, 0.2717, 0.6497], ["Sc", 0.3162, 0.7518, 0.5285], ["O", 0.8843, 0.7249, 0.5246], ["O", 0.918, 0.4975, 0.6781], ["Sc", 0.5954, 0.785, 0.8427], ["O", 0.1807, 0.6467, 0.57], ["Sc", 0.2713, 0.6082, 0.7014], ["O", 0.3671, 0.1041, 0.6305], ["O", 0.6799, 0.4065, 0.7061], ["O", 0.0311, 0.2845, 0.5392], ["O", 0.1753, 0.4217, 0.6412], ["Ti", 0.6036, 0.0878, 0.8524], ["Ti", 0.1329, 0.329, 0.7133], ["Sc", 0.3466, 0.2573, 0.7717], ["O", 0.677, 0.7005, 0.4788], ["O", 0.3302, 0.4358, 0.7966], ["Sc", 0.0814, 0.8024, 0.7636], ["O", 0.9224, 0.3028, 0.6309], ["O", 0.5769, 0.9411, 0.8811], ["O", 0.0947, 0.9812, 0.7344], ["O", 0.774, 0.3467, 0.7917], ["Ti", 0.747, 0.6463, 0.5224], ["Sc", 0.751, 0.7322, 0.7518], ["O", 0.1819, 0.7119, 0.4917], ["O", 0.4569, 0.8418, 0.7285], ["Sc", 0.7461, 0.8917, 0.9198]]}, "definitions": "The barrier for holes is the channel's valence edge less the insulator's, and that for electrons is the insulator's conduction edge less the channel's. By our own rule, the glass's valence edge passes over one filled level for every 20 anions, which in oxides usually puts it 0.2 to 0.7 eV under the highest, and with nitrogen can put it further. Its conduction edge passes over up to as many empty levels that are spread over fewer than ten atoms.", "run_times": ["r²SCAN and HSE06 on the channel's crystal in our DFT code (8 atoms): 41 s on 16 vCPUs (AMD EPYC).", "melt, quench and vibrations of the glass with PET-MAD, 6 runs (110 atoms): 2,311 to 3,301 s each on 4 vCPUs (AMD EPYC).", "r²SCAN relaxation of the glass in our DFT code, 6 runs (110 atoms): 186 to 826 s each on 16 vCPUs (AMD EPYC, Intel Xeon).", "levels of the glass in our DFT code, once with HSE06 and twice with dielectric-dependent PBE0, 6 runs (110 atoms): 238 to 871 s each on 16 vCPUs (AMD EPYC, Intel Xeon).", "melt and quench of the insulator on the channel with PET-MAD, 10 runs (232 atoms): 546 to 1,466 s each on 16 vCPUs (AMD EPYC, Intel Xeon).", "r²SCAN relaxation of the stack in our DFT code, 10 runs (232 atoms): 196 to 830 s each on 16 vCPUs (AMD EPYC, Intel Xeon)."]}